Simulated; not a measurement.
{"formula": "Ir2Si3", "space_group": "P6_3/mmc", "property": "electric field gradients and quadrupole couplings", "method": {"name": "r²SCAN", "program": "dft", "known_error": "These runs use's own PAW data, which differ from the ground state's."}, "notes": ["The gradients are for atoms at rest. Vzz is the tensor's principal value of largest size. A coupling is the size of eQVzz/h, for the isotope's tabulated quadrupole moment Q (Stone, IAEA, INDC(NDS)-0833, 2021). A site's number counts its element's sites in the structure's order.", "Spin–orbit coupling is left out, which can move the gradients at and beside Ir. In our tests it moved some heavy elements' by next to nothing, and Bi's in Bi₂Se₃ by over half."], "caution": "Some of these results are doubtful; see the notes after them.", "structure": {"cell": {"a": 3.779, "c": 12.289}, "sites": [["Ir", "4f", "1/3", "2/3", 0.1385], ["Si", "2b", 0, 0, 0.25], ["Si", "4f", "1/3", "2/3", 0.5591]], "relaxed_in": "r²SCAN", "starting_structure": "a calculated one from the Alexandria database"}, "values": {"sites": {"Ir": {"Vzz_1e21_V_per_m2": -24.3, "asymmetry": 0.0, "Vzz_axis": "along c (towards a neighbouring Si)", "isotope": "191Ir", "quadrupole_coupling_size_MHz": 479, "highest_NQR_line_MHz": 239}, "Si1": {"Vzz_1e21_V_per_m2": 2.69, "asymmetry": 0.0}, "Si2": {"Vzz_1e21_V_per_m2": -1.35, "asymmetry": 0.0}}}, "ground_state": {"method": "r²SCAN", "program": "dft", "energy_above_hull_meV_per_atom": 111, "magnetic_order": "none"}, "notes_on_the_results": {"notes": ["By Löwdin's projections in the DFT code, Ir's d orbitals hold 8.13 electrons, and dxy + dx²−y² − (dxz + dyz)/2 − dz² is +0.11, with z along the axis of Vzz. These counts move charge from anions to cations, so they compare only between sites with like neighbours, and to about 0.03 electron. A positive imbalance makes Vzz more positive, but uneven p orbitals, which aren't counted, often outweigh it.", "The gradient at Ir is less sure than the known error says.", "At Si1 and Si2, a coarser mesh of k-points may change the gradient by up to a quarter, or by 0.04 × 10²¹ V/m² where it is small."]}, "run_times": {"this_property": ["r²SCAN single point with electric field gradients (10 atoms, 3,388 k-points): 46 s on 4 vCPUs (Intel Xeon).", "r²SCAN single point with electric field gradients on a coarser k-mesh as a check (10 atoms, 1,734 k-points): 38 s on 4 vCPUs (Intel Xeon).", "r²SCAN single point (10 atoms, 676 k-points): 11 s on 4 vCPUs (AMD EPYC).", "Together these used 6.3 vCPU-minutes."]}}